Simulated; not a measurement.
{"formula": "TiTe", "space_group": "P6_3/mmc", "property": "band gap", "method": {"name": "HSE06, without phonons or spin–orbit coupling", "program": "dft", "known_error": "In our tests HSE06 left no gap in two magnets that are measured to have one of about 1 eV or more."}, "notes": ["The calculation keeps the crystal's symmetry, so it could miss a gap that needs orbitals or charges to order, or atoms to pair.", "The remaining notes are on the crystal's structure and ground state.", "A real form can lie above another if it is made at high pressure or temperature. DFT can also misrank two forms, as r²SCAN puts rutile above anatase, and hcp Co above bcc."], "caution": "The crystal's structure or ground state is in some doubt; see the notes after the results.", "structure": {"cell": {"a": 3.929, "c": 6.933}, "sites": [["Ti", "2a", 0, 0, 0], ["Te", "2c", "1/3", "2/3", 0.25]], "relaxed_in": "r²SCAN", "starting_structure": "a measured one from the Crystallography Open Database"}, "values": {"band_gap_eV": 0.0}, "ground_state": {"method": "r²SCAN", "program": "dft", "energy_above_hull_meV_per_atom": 57, "band_gap_eV": 0.0, "band_gap_with_spin_orbit_eV": 0.0, "magnetic_order": "antiferromagnetic", "kind_of_order_is_decided_in_this_method": false}, "notes_on_the_results": {"notes": ["The remaining notes are on the crystal's structure and ground state.", "Its volume ends 13% larger and its cell's c ends 8% longer than in the measured structure from which it began, which is beyond the usual error.", "Another structure of this formula, one built by analogy with a form of ZrTe, in space group Pnma, lies 15 meV per atom below the crystal.", "The magnetic order is undecided, since the states that were compared may fill their orbitals differently. Only some starts reach its moments, and DFT often gives such a metal moments that the real one lacks, so this one's may not be real.", "In its magnetic order, a distortion strains the crystal by up to 0.6%, which is averaged out in the structure that is given."]}, "run_times": {"this_property": ["HSE06 single point with band energies, 2 runs (8 atoms, 108 k-points, bands at 10 k-points, spin-polarised): 7.1 to 30 min each on 16 vCPUs.", "PBEsol+U single point, 2 runs (8 atoms, 16 k-points, spin-polarised): 12 to 24 s each on 4 vCPUs (Intel Xeon).", "PBEsol+U search for the lowest filling of the orbitals (8 atoms, 16 k-points, spin-polarised, light settings): 4.5 min on 4 vCPUs (Intel Xeon).", "Together these used 10 vCPU-hours."]}}